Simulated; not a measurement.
{"formula": "Al(SeO4)F", "space_group": "C2/c", "property": "electronic permittivity and Born charges", "method": {"name": "HSE06 perturbation theory, with the ions held, on the structure from r²SCAN", "program": "dft", "known_error": "In our tests of HSE06 on 19 crystals without moments, the electronic permittivity was typically 2% from the measured one, and at worst 35% too low."}, "notes": ["The indices and the reflectance, at normal incidence, hold well below the gap and above the vibrations, and the polarisability is by Clausius and Mossotti's relation. A single permittivity is a mean over directions, and the single index and the reflectance follow from the mean electronic permittivity. The principal indices are listed lowest first, and the birefringence is their spread.", "Tensors have x along a and y in the plane of a and b, and a Born tensor is that of the atom at its site's listed position, with a row for each direction of the field. An element's sites are numbered in the structure's order.", "The structure's stability wasn't tested in HSE06.", "The remaining notes are on the crystal's structure and ground state.", "The gap in r²SCAN is typically 20 to 30% too narrow, by our tests."], "caution": "The crystal's structure or ground state is in some doubt; see the notes after the results.", "structure": {"cell": {"a": 6.591, "b": 8.148, "c": 6.902, "beta": 115}, "sites": [["Al", "4a", 0, 0, 0], ["Se", "4e", 0, 0.3239, 0.25], ["O", "8f", 0.1017, 0.211, 0.1149], ["O", "8f", 0.1964, 0.4413, 0.4181], ["F", "4e", 0, 0.9329, 0.25]], "relaxed_in": "r²SCAN", "starting_structure": "a guess, made by putting other elements into another crystal's structure, and relaxing or resizing it with learned potentials"}, "values": {"electronic_permittivity": 2.58, "refractive_index": 1.6, "principal_refractive_indices": [1.575, 1.612, 1.628], "birefringence": 0.053, "reflectance_below_the_gap": 0.054, "electronic_polarisability_Å3_per_formula_unit": 6.91, "electronic_permittivity_tensor": [[2.54, 0, 0.08], [0, 2.6, 0], [0.08, 0, 2.59]], "born_charges_e": [{"site": "Al", "mean": 3.39, "tensor": [[3.35, -0.82, -0.13], [-0.73, 3.5, 0.31], [0.72, 0.4, 3.31]]}, {"site": "Se", "mean": 3.45, "tensor": [[3.35, 0, 0.62], [0, 3.46, 0], [0.19, 0, 3.53]]}, {"site": "O1", "mean": -1.36, "tensor": [[-1.1, 0.32, 0.17], [0.22, -1.71, -0.5], [0.1, -0.58, -1.27]]}, {"site": "O2", "mean": -1.46, "tensor": [[-1.74, -0.51, -0.58], [-0.58, -1.3, -0.35], [-0.66, -0.29, -1.35]]}, {"site": "F", "mean": -1.19, "tensor": [[-1.01, 0, 0.32], [0, -0.95, 0], [0.22, 0, -1.6]]}]}, "ground_state": {"method": "r²SCAN", "program": "dft", "energy_above_hull_meV_per_atom": 0, "magnetic_order": "none"}, "notes_on_the_results": {"notes": ["The remaining notes are on the crystal's structure and ground state.", "The crystal's relaxation moved far from the starting structure.", "The crystal's relaxation began in space group P-1 with 14 atoms in the primitive cell, and ended within 0.03 Å of the higher symmetry of space group C2/c."]}, "run_times": {"this_property": ["HSE06 single point (14 atoms, 18 k-points): 11 s on 16 vCPUs (Intel Xeon).", "HSE06 DFPT permittivity and Born charges with their ground state (14 atoms, 18 k-points, further k-points of its own for the field's response): 64 s on 16 vCPUs (Intel Xeon).", "Together these used 20 vCPU-minutes."]}}